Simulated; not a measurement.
{"formula": "SrCa3Br8", "space_group": "R-3m", "property": "orbital make-up of the electronic states", "method": {"name": "r²SCAN+rVV10, with Löwdin's projections of the states", "program": "our DFT code", "known_error": "In our tests on 61 crystals, our DFT code and VASP agreed within 0.05 eV on a centre and 1 point on a share nine times in ten, but another choice of orbitals often changes a share by 10 to 60% of itself, and typically moves a centre by 0.1 eV, or by 0.3 for an early metal's d and 0.7 for a metal's p."}, "notes": ["Our DFT code projects the states on free atoms' orbitals, made orthogonal by Löwdin's method, and our own script averages over energy, so counts and shares are approximate.", "A shell's centre is the mean energy of the middle 80% of its filled states, over all its element's atoms, and its marks are the means around their 10% and 90% points. Its count includes its share of the bonds, so a formally empty shell has one too.", "Energies are from the valence-band top, and states are counted down to −17 eV. A shell may have gaps between its marks, so its centre is a mean and needn't be a level. Weight in a distant band can pull a mark far out, and the centre too.", "The shares of the highest filled and the lowest empty state are means over any states that are degenerate with them. Those within 0.3 eV can differ, since a flatter band nearby can outweigh that state.", "The rest of the states lies in shells that aren't named, such as most elements' outer s, or in no orbital, as between the atoms. Most metals' empty p shells aren't projected on, so their neighbours' counts and shares take in part of that weight.", "The empty d shells of Sr and Ca are projected on for the shares, and not for the counts.", "The d shells of Sr and Ca are wide enough to take in part of the neighbours' states, so their weight in the filled states can be too high.", "These states are calculated without spin–orbit coupling, which would split Br 4p.", "The remaining notes are on the crystal's structure and ground state.", "The gap of a halide in r²SCAN+rVV10 is typically 25 to 35% too narrow, by our tests."], "values": {"filled_shells": {"Br 4p": {"electrons_per_atom": 5.7, "centre_eV": -1.29, "lower_mark_eV": -2.2, "upper_mark_eV": -0.6}}, "shares_within_0.3_eV_of_the_valence_band_top_percent": {"Br 4p": 98, "Ca 3d": 1, "the rest": 1}, "shares_within_0.3_eV_of_the_conduction_band_bottom_percent": {"Ca 3d": 67, "Sr 4d": 17, "Br 4p": 5, "the rest": 12}, "shares_of_the_highest_filled_state_percent": {"Br 4p": 99, "the rest": 1}, "shares_of_the_lowest_empty_state_percent": {"Ca 3d": 67, "Sr 4d": 18, "Br 4p": 5, "the rest": 11}}, "structure": {"cell": {"a": 8.642, "c": 18.519}, "sites": [["Sr", "3a", 0, 0, 0], ["Ca", "9e", 0.5, 0, 0], ["Br", "6c", 0, 0, 0.2502], ["Br", "18h", 0.1599, 0.8401, 0.583]], "relaxed_in": "r²SCAN+rVV10", "starting_structure": "a calculated one from the Alexandria database"}, "ground_state": {"method": "r²SCAN+rVV10", "program": "our DFT code", "energy_above_hull_meV_per_atom": 20, "magnetic_order": "none"}, "run_times": {"this_property": ["Our DFT code, r²SCAN+rVV10 single point with density of states, 2 runs (12 atoms, 4×4×4 k-mesh, 8×8×8 k-mesh for the density of states): 24 to 36 s each on 16 vCPUs (Intel Xeon).", "Of these, the runs added for the analysis of the shells (methods run: r²SCAN+rVV10) used 6.4 vCPU-minutes.", "Of these, the runs added for the analysis of the band edges (methods run: r²SCAN+rVV10) used 9.6 vCPU-minutes.", "A calculation may also rest on runs that weren't added for it."]}}